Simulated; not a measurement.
{"formula": "Ho2ReB6", "space_group": "Pbam", "property": "surface energy and work function", "of": {"face": "(1 0 0)", "termination": "B, with half a plane of B at 0.39 Å and Ho at 1.05 Å beneath it as cut"}, "method": {"name": "r²SCAN on a slab", "program": "our DFT code", "known_error": "In our r²SCAN tests, work functions were 0.2 eV too low on average and up to 0.7 (37 faces of 16 crystals), and five elements' mean surface energies within 21% of measurement; compounds' are untested."}, "notes": ["The surface stress is rough: in our test on one face of a metal, it went from 0.8 to 1.9 N/m with the mesh and the thickness.", "The cut isn't flat, but goes round some atoms.", "The cut breaks 47.5 Ho–B (2.59 to 2.82 Å), 9.5 B–B (1.84 to 1.87 Å), 9.5 Ho–Ho (3.48 to 3.52 Å) and 9.5 Ho–Re (2.84 to 3.19 Å) bonds per nm², for the two new faces together.", "The slab is bare and stoichiometric. A learned potential (PET-OMat) chose its cut and starting positions, from which r²SCAN relaxed it. A reconstruction may have been missed, and no other thickness was tried.", "The values leave out spin–orbit coupling.", "The remaining notes are on the crystal's structure and ground state.", "Ho is calculated as trivalent, with its 4f electrons held in the core, so their moment and levels are left out. Its PAW file is pslibrary's, regenerated with an added f projector that was set by agreement with VASP.", "The ground state's values with spin–orbit coupling are our DFT code's without it, plus the changes that VASP finds in r²SCAN, since our DFT code can't add it with our PAW files that hold 4f electrons in the core."], "values": {"surface_energy_J_per_m2": 2.78, "work_function_eV": 4.05, "tensile_surface_stress_averaged_over_directions_N_per_m": 1.3, "outer_atoms_move_out_from_slab_middle_A": {"B": -0.34}}, "structure": {"cell": {"a": 9.133, "b": 11.5, "c": 3.661}, "sites": [["Ho", "4g", 0.0574, 0.1303, 0], ["Ho", "4g", 0.1765, 0.414, 0], ["Re", "4g", 0.1383, 0.6792, 0], ["B", "4h", 0.0179, 0.2882, 0.5], ["B", "4h", 0.0531, 0.5671, 0.5], ["B", "4h", 0.1, 0.972, 0.5], ["B", "4h", 0.1306, 0.8144, 0.5], ["B", "4h", 0.2084, 0.2349, 0.5], ["B", "4h", 0.2489, 0.5815, 0.5]], "relaxed_in": "r²SCAN", "starting_structure": "a calculated one from the Materials Project", "slab": {"atoms": 72, "thickness_A": 18.3, "surface_cell": {"a": 3.66, "b": 11.5, "gamma": 90.0}}}, "ground_state": {"method": "r²SCAN", "program": "our DFT code", "energy_above_hull_meV_per_atom": 0, "magnetic_order_without_4f_moments": "none"}, "run_times": {"this_property": ["The learned potential PET-OMat, first guess at the structure, which DFT may not use (36 atoms): 11 s on 4 vCPUs (AMD EPYC).", "The learned potential PET-OMat, screening and relaxations of candidate slabs, 4 runs: from 46 s (at most 112 atoms, 1 face) to 5.3 min (at most 200 atoms, 7 faces) on 16 vCPUs, summing to 10 min.", "Our DFT code, r²SCAN relaxation in a fixed cell, 3 runs (cell with vacuum): from 35 s (36 atoms, 40 k-points, 7 steps) to 11 min (180 atoms, 8 k-points, 8 steps) on 16 vCPUs, summing to 13 min.", "Our DFT code, r²SCAN single point, 6 runs: from 34 s (36 atoms, 90 k-points, cell with vacuum) to 6.8 min (36 atoms, 522 k-points) on 16 vCPUs, summing to 15 min.", "Together these used 10 vCPU-hours.", "These runs were for 3 cuts of its faces together."]}}